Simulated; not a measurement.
{"material": "I4/mcm CuAl₂(101) on P6₃/mmc Tl(0001)", "family": "joints between two conductors", "design": {"substrate": "Tl", "film": "CuAl2", "fit": 1}, "method": "One abrupt interface between two stoichiometric slabs in vacuum, at 0 K, with the film strained to the substrate. Indices are on the axes of each space group's standard setting. Each crystal was relaxed beforehand in r²SCAN+rVV10 in VASP. The learned potential PET-MAD ranked its faces and endings, and with D3 chose the arrangement, and but for magnetic metals and some other magnets set the film's thinning and inner displacements and each slab's far face, which DFT holds as they are. r²SCAN+rVV10 in our DFT code (PAW, 480 eV, dipole correction) relaxed up to 6 Å on each side of the interface, and the same atoms of each slab alone, for up to three pairs of endings. The values are those of the pair with the highest work of separation less the cost of its two cuts, which is the potential's less what the bare slabs gain in DFT.", "check_against_measurements": {"summary": "The works were compared with published values for 30 pairs. The 6 pairs of solid elements, whose values rest on estimated surface energies, were 0.27 J/m² off (root mean square), but the 24 of a metal on a carbide, nitride or boride, mostly measured as liquid drops and then raised by 28% (the median by which the solid metals' calculated surface energies exceed their liquids' measured surface tensions), were 1.3 J/m² too high on average, and their differences hardly beat predicting none (1.15 against 1.26 J/m²). The work functions of 41 faces, nearly all of elements, were 0.31 eV off, and 0.11 eV too low on average. Works between other compounds, and the distance, are unchecked. About a fifth of the library was added after this comparison: most of its magnets, ordered alloys and semimetals, every crystal of over 24 atoms, and those with Pr, Nd or a noble gas.", "properties": {"work of separation": {"bar": "missed, with an error in a change of 1.18 J/m², against a bar of 0.45 and 1.44 for predicting no change", "least_change_taken_as_resolved": "1.45 J/m²"}, "contact potential": {"bar": "missed, with an error in a change of 0.41 eV, against a bar of 0.30 and 0.82 for predicting no change", "least_change_taken_as_resolved": "0.45 eV"}}}, "warnings": ["Nothing tests how far the two crystals would react in time, or whether this interface could be grown. Other faces, endings or oxygen contents can give very different values."], "caution": "Some of these results are doubtful; see the notes after them.", "substrate": {"formula": "Tl", "space_group": "P6_3/mmc", "lattice_lengths_A": [3.499, 3.499, 5.533], "face": "(0001)", "cells_in_the_ending": 1, "outer_planes_before_relaxing": "Tl, Tl at 2.8 Å", "bare_work_function_eV": 3.72}, "film": {"formula": "CuAl2", "space_group": "I4/mcm", "lattice_lengths_A": [5.99, 5.99, 4.791], "face": "(101)", "cells_in_the_ending": 1, "outer_planes_before_relaxing": "Al, Cu at 0.3 Å, Al at 0.7 Å, Al at 1.9 Å", "on_the_relaxed_bare_face": "each element's outermost atom lies at a depth of 0.0 Å for Al and 0.3 Å for Cu", "note": "The lattice lengths are the unstrained crystal's, and the bare levels the strained film's.", "bare_work_function_eV": 4.63}, "fit": "5 cells of CuAl₂(101) on 11 of Tl(0001), with [010] along [1-100], in 116.6 Å² and 160 atoms; the film is strained by +1.2% and +0.4% in the plane and −0.6% along its normal", "values": {"work_of_separation_J_per_m2": 1.31, "shortest_distance_across_A": 2.71, "contact_potential_eV": 0.91}, "standard_errors": {}, "definitions": {"work_of_separation_J_per_m2": "The energy to part the interface into two relaxed slabs, with the film still strained.", "shortest_distance_across_A": "The shortest distance between an atom of the substrate and one of the film.", "contact_potential_eV": "The film's work function less the substrate's, on the bare faces that join."}, "search": ["the learned potential PET-MAD, with D3's dispersion, relaxed 32 placings, and has a work of separation of 1.39 J/m² for this one", "Tl ends, before relaxing and in one cell of its face, in Tl, Tl at 2.8 Å", "CuAl₂ ends, before relaxing and in one cell of its face, in Al, Cu at 0.3 Å, Al at 0.7 Å, Al at 1.9 Å"], "other_endings": [], "bonding": "shortest distance across 2.71 Å (Cu–Tl, the film's atom first); contacts within 1.17 times their covalent radii and 0.7 Å of both atoms' shortest: Cu–Tl 7.7 per nm² at 2.71–3.19 Å, Al–Tl 7.7 per nm² at 2.86–3.07 Å", "structure": {"cell_A": [[0.0, 6.06, 0.0], [-19.244, -3.03, 0.0], [0.0, 0.0, 38.4]], "symbols": "Tl Tl Tl Tl Tl Tl Tl Tl Tl Tl Tl Tl Tl Tl Tl Tl Tl Tl Tl Tl Tl Tl Tl Tl Tl Tl Tl Tl Tl Tl Tl Tl Tl Tl Tl Tl Tl Tl Tl Tl Tl Tl Tl Tl Tl Tl Tl Tl Tl Tl Tl Tl Tl Tl Tl Al Cu Al Al Cu Al Al Cu Al Al Cu Al Al Cu Al Al Cu Al Al Cu Al Al Cu Al Al Cu Al Al Cu Al Al Cu Al Al Cu Al Al Cu Al Al Cu Al Al Cu Al Al Cu Al Al Cu Al Al Cu Al Al Cu Al Al Cu Al Al Cu Al Al Cu Al Al Cu Al Al Cu Al Al Cu Al Al Cu Al Al Cu Al Al Cu Al Al Cu Al Al Cu Al Al Cu Al Al Cu Al Al Cu Al Al Cu Al Al Cu Al", "substrate_atoms": 55, "positions_from_the_learned_potential_A": [[-15.75, 1.01, 6.69], [-17.5, 2.02, 9.5], [-15.74, 1.01, 12.26], [-17.55, 0.02, 15.13], [-15.61, -0.89, 17.65], [-12.25, 1.01, 6.69], [-14.0, 2.02, 9.5], [-12.25, 1.01, 12.26], [-13.93, 0.08, 15.05], [-12.13, -0.54, 18.08], [-14.0, -2.02, 6.69], [-15.75, -1.01, 9.5], [-14.0, -2.02, 12.26], [-15.76, 3.0, 15.01], [-14.21, 2.2, 18.17], [-8.75, 1.01, 6.69], [-10.5, 2.02, 9.5], [-8.75, 1.01, 12.26], [-10.53, -0.01, 15.02], [-8.68, -0.95, 17.66], [-10.5, 4.04, 6.69], [-12.25, -1.01, 9.5], [-10.5, 4.04, 12.26], [-12.34, 3.1, 15.21], [-10.46, 2.34, 17.8], [-5.25, 1.01, 6.69], [-7.0, 2.02, 9.5], [-5.25, 1.01, 12.26], [-6.96, 0.05, 15.05], [-5.28, -0.74, 17.88], [-7.0, 4.04, 6.69], [-8.75, -1.01, 9.5], [-7.0, 4.04, 12.26], [-8.73, 2.98, 15.02], [-6.99, 2.23, 18.23], [-1.75, 1.01, 6.69], [-3.5, 2.02, 9.5], [-1.75, 1.01, 12.26], [-3.52, -0.03, 14.98], [-1.89, 5.06, 17.82], [-3.5, 4.04, 6.69], [-5.25, 5.05, 9.5], [-3.5, 4.04, 12.26], [-5.31, 3.04, 15.18], [-3.41, 2.1, 17.73], [-17.5, -2.02, 6.69], [-0.0, 2.02, 9.5], [-17.49, -2.02, 12.26], [-0.05, 0.07, 15.1], [-17.53, 2.36, 17.81], [-0.0, 4.04, 6.69], [-1.75, 5.05, 9.5], [0.0, 4.04, 12.26], [-1.71, 3.04, 15.06], [-19.05, -0.63, 18.28], [-11.18, 0.35, 31.71], [-12.97, -1.28, 31.51], [-10.64, 3.74, 31.12], [-9.17, -0.3, 29.97], [-14.59, -1.32, 29.62], [-12.29, -0.3, 29.24], [-10.8, 3.79, 28.12], [-8.44, -1.29, 27.75], [-13.79, 3.78, 27.42], [-12.33, -0.32, 26.26], [-9.98, -1.29, 25.92], [-11.47, 2.71, 25.57], [-13.86, 3.79, 24.42], [-11.51, -1.3, 24.07], [-9.15, 3.8, 23.71], [-11.52, 2.69, 22.64], [-13.07, -1.3, 22.22], [-10.74, -0.34, 21.86], [-9.29, 3.76, 20.71], [-14.63, -1.28, 20.29], [-12.45, 3.5, 20.17], [-7.34, 3.38, 31.71], [-9.12, 1.75, 31.51], [-6.79, 0.71, 31.12], [-5.32, 2.73, 29.97], [-10.74, 1.72, 29.62], [-8.44, 2.73, 29.24], [-6.95, 0.76, 28.12], [-4.59, 1.74, 27.75], [-9.94, 0.75, 27.42], [-8.48, 2.71, 26.26], [-6.13, 1.74, 25.92], [-7.62, -0.32, 25.57], [-10.01, 0.75, 24.41], [-7.66, 1.74, 24.07], [-5.32, 0.76, 23.72], [-7.66, -0.32, 22.57], [-9.21, 1.73, 22.22], [-6.92, 2.75, 21.86], [-5.43, 0.76, 20.76], [-10.82, 1.7, 20.38], [-8.68, 0.48, 20.13], [-3.49, 0.35, 31.71], [-5.27, 4.78, 31.51], [-2.94, 3.74, 31.12], [-1.47, 5.76, 29.97], [-6.89, 4.75, 29.62], [-4.59, -0.3, 29.24], [-3.1, 3.79, 28.12], [-0.74, 4.77, 27.75], [-6.1, 3.78, 27.42], [-4.63, -0.32, 26.26], [-2.28, 4.77, 25.92], [-3.77, 2.71, 25.57], [-6.16, 3.79, 24.41], [-3.82, 4.77, 24.08], [-1.46, 3.8, 23.73], [-3.82, 2.72, 22.62], [-5.37, 4.76, 22.2], [-3.07, -0.29, 21.87], [-1.59, 3.8, 20.8], [-6.97, 4.77, 20.27], [-4.83, 3.45, 20.14], [-18.88, 0.35, 31.71], [-1.42, 1.75, 31.51], [-18.34, -2.32, 31.12], [-16.87, -0.3, 29.97], [-3.04, 1.72, 29.62], [-0.74, 2.73, 29.24], [-18.49, -2.27, 28.12], [-16.13, -1.29, 27.75], [-2.25, 0.75, 27.42], [-0.79, 2.71, 26.26], [-17.67, -1.29, 25.92], [-19.17, 2.71, 25.57], [-2.31, 0.75, 24.42], [-19.21, -1.29, 24.07], [-16.85, -2.26, 23.71], [-19.2, 2.7, 22.6], [-1.51, 1.73, 22.22], [-18.44, -0.3, 21.87], [-16.97, -2.28, 20.73], [-3.11, 1.75, 20.37], [-0.99, 0.44, 20.16], [-15.03, 3.38, 31.71], [-16.82, 1.75, 31.51], [-14.49, 0.71, 31.12], [-13.02, 2.73, 29.97], [-18.44, 1.72, 29.62], [-16.14, 2.73, 29.24], [-14.64, 0.76, 28.12], [-12.29, 1.74, 27.75], [-17.64, 0.75, 27.42], [-16.18, 2.71, 26.26], [-13.83, 1.74, 25.92], [-15.32, -0.32, 25.57], [-17.7, 0.76, 24.41], [-15.37, 1.74, 24.07], [-13.02, 0.75, 23.74], [-15.37, -0.31, 22.58], [-16.9, 1.73, 22.2], [-14.62, 2.77, 21.86], [-13.12, 0.78, 20.83], [-18.52, 1.73, 20.32], [-16.39, 0.45, 20.12]], "relaxed_positions_A": [[-15.75, 1.01, 6.69], [-17.5, 2.02, 9.5], [-15.74, 1.01, 12.26], [-17.48, 0.12, 15.09], [-15.69, -0.78, 17.72], [-12.25, 1.01, 6.69], [-14.0, 2.02, 9.5], [-12.25, 1.01, 12.26], [-13.93, 0.18, 15.13], [-12.21, -0.46, 17.93], [-14.0, -2.02, 6.69], [-15.75, -1.01, 9.5], [-14.0, -2.02, 12.26], [-15.71, 3.11, 15.08], [-14.05, 2.4, 18.15], [-8.75, 1.01, 6.69], [-10.5, 2.02, 9.5], [-8.75, 1.01, 12.26], [-10.46, 0.08, 15.07], [-8.75, -0.83, 17.82], [-10.5, 4.04, 6.69], [-12.25, -1.01, 9.5], [-10.5, 4.04, 12.26], [-12.27, 3.18, 15.16], [-10.41, 2.38, 17.76], [-5.25, 1.01, 6.69], [-7.0, 2.02, 9.5], [-5.25, 1.01, 12.26], [-6.96, 0.18, 15.13], [-5.32, -0.62, 17.85], [-7.0, 4.04, 6.69], [-8.75, -1.01, 9.5], [-7.0, 4.04, 12.26], [-8.69, 3.14, 15.08], [-6.88, 2.48, 18.12], [-1.75, 1.01, 6.69], [-3.5, 2.02, 9.5], [-1.75, 1.01, 12.26], [-3.46, 0.09, 15.07], [-1.94, 5.32, 18.08], [-3.5, 4.04, 6.69], [-5.25, 5.05, 9.5], [-3.5, 4.04, 12.26], [-5.26, 3.17, 15.11], [-3.45, 2.29, 17.71], [-17.5, -2.02, 6.69], [-0.0, 2.02, 9.5], [-17.49, -2.02, 12.26], [-0.01, 0.18, 15.18], [-17.47, 2.44, 17.82], [-0.0, 4.04, 6.69], [-1.75, 5.05, 9.5], [0.0, 4.04, 12.26], [-1.67, 3.2, 15.14], [-19.1, -0.38, 18.04], [-11.3, 0.24, 31.73], [-13.09, -1.39, 31.52], [-10.76, 3.63, 31.13], [-9.29, -0.4, 29.98], [-14.71, -1.42, 29.63], [-12.41, -0.4, 29.26], [-10.92, 3.68, 28.13], [-8.56, -1.4, 27.76], [-13.91, 3.68, 27.43], [-12.45, -0.43, 26.28], [-10.1, -1.39, 25.93], [-11.59, 2.61, 25.58], [-13.95, 3.7, 24.43], [-11.6, -1.39, 24.07], [-9.26, 3.7, 23.71], [-11.61, 2.58, 22.58], [-13.14, -1.4, 22.23], [-10.74, -0.42, 21.86], [-9.27, 3.69, 20.73], [-14.67, -1.37, 20.28], [-12.14, 3.76, 20.14], [-7.45, 3.27, 31.73], [-9.24, 1.64, 31.52], [-6.91, 0.6, 31.13], [-5.44, 2.63, 29.98], [-10.86, 1.61, 29.63], [-8.56, 2.63, 29.26], [-7.07, 0.65, 28.13], [-4.71, 1.63, 27.76], [-10.06, 0.65, 27.43], [-8.6, 2.6, 26.28], [-6.25, 1.64, 25.93], [-7.74, -0.42, 25.58], [-10.1, 0.66, 24.43], [-7.75, 1.64, 24.08], [-5.42, 0.65, 23.72], [-7.76, -0.44, 22.54], [-9.28, 1.63, 22.24], [-6.91, 2.64, 21.86], [-5.41, 0.68, 20.73], [-10.82, 1.63, 20.33], [-8.29, 0.84, 20.11], [-3.61, 0.24, 31.73], [-5.39, 4.67, 31.52], [-3.06, 3.63, 31.13], [-1.59, 5.66, 29.98], [-7.01, 4.64, 29.63], [-4.71, -0.4, 29.26], [-3.22, 3.68, 28.13], [-0.86, 4.66, 27.76], [-6.21, 3.68, 27.43], [-4.75, -0.43, 26.28], [-2.4, 4.67, 25.93], [-3.89, 2.61, 25.58], [-6.25, 3.69, 24.42], [-3.91, 4.67, 24.08], [-1.57, 3.69, 23.72], [-3.92, 2.58, 22.58], [-5.44, 4.66, 22.21], [-3.06, -0.41, 21.87], [-1.57, 3.68, 20.76], [-6.98, 4.69, 20.26], [-4.44, 3.77, 20.12], [-19.0, 0.24, 31.73], [-1.54, 1.64, 31.52], [-18.46, -2.43, 31.13], [-16.98, -0.4, 29.98], [-3.16, 1.61, 29.63], [-0.86, 2.63, 29.26], [-18.61, -2.38, 28.13], [-16.25, -1.4, 27.76], [-2.37, 0.65, 27.43], [-0.9, 2.6, 26.28], [-17.79, -1.39, 25.93], [-19.29, 2.61, 25.58], [-2.41, 0.66, 24.43], [-19.3, -1.39, 24.08], [-16.96, -2.37, 23.72], [-19.31, 2.58, 22.56], [-1.58, 1.62, 22.24], [-18.43, -0.4, 21.87], [-16.96, -2.35, 20.73], [-3.11, 1.62, 20.33], [-0.55, 0.82, 20.13], [-15.15, 3.27, 31.73], [-16.93, 1.64, 31.52], [-14.61, 0.6, 31.13], [-13.14, 2.63, 29.98], [-18.56, 1.61, 29.63], [-16.26, 2.63, 29.26], [-14.76, 0.65, 28.13], [-12.4, 1.63, 27.76], [-17.76, 0.65, 27.43], [-16.3, 2.6, 26.28], [-13.94, 1.64, 25.93], [-15.44, -0.42, 25.58], [-17.8, 0.66, 24.42], [-15.45, 1.64, 24.08], [-13.12, 0.66, 23.73], [-15.47, -0.44, 22.55], [-16.97, 1.63, 22.22], [-14.61, 2.65, 21.87], [-13.11, 0.67, 20.76], [-18.53, 1.65, 20.29], [-15.97, 0.84, 20.11]], "largest_force_eV_per_A": 0.027}, "notes_on_the_results": {"warnings": ["The joined cell has rearranged, moving an atom of Tl in Tl by 1.9 Å, and another search could end elsewhere.", "Alone, the slab of Tl has rearranged, moving an atom of Tl by 2.0 Å, much as in the joined cell. Its bare levels are that slab's, and the work is measured against it."]}, "run_times": ["structure search with the learned potential PET-MAD and D3 (160 atoms): 199 s on 16 vCPUs (Intel Xeon).", "r²SCAN+rVV10 relaxation of a slab in our DFT code, 3 runs (55 to 160 atoms): 39 to 2,539 s each on 16 vCPUs (AMD EPYC, Intel Xeon).", "r²SCAN+rVV10 single point of a slab in our DFT code, 3 runs (55 to 160 atoms): 60 to 262 s each on 16 vCPUs (AMD EPYC, Intel Xeon)."]}